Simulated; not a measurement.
{"formula": "CsMnBr3", "space_group": "P6_3/mmc", "property": "the elastic constants, and the bulk, shear and Young's moduli", "method": {"name": "small strains, starting from the crystal as relaxed in LAK", "program": "VASP 6.6.1", "run_in": "LAK", "as_run": ["VASP strained the relaxed crystal, in LAK."], "in_general": "The cell is strained slightly along each independent direction, its atoms are relaxed, and the elastic constants are read from the stresses, in the ground state's own method and magnetic order. The moduli are Hill's means for a dense polycrystal at 0 K. They say how a perfect crystal gives at first, and nothing of when it yields or breaks. Our DFT code, VASP or ABINIT gives the forces and stresses, and our own scripts fit the constants to them. Outside our DFT code they also relax the atoms, and they correct VASP's stress for its cutoff."}, "notes": ["VASP strained the relaxed crystal, in LAK."], "caution": "Some of these results are doubtful; see the notes after them.", "structure": {"cell": {"a": 7.666, "c": 6.563}, "sites": [["Cs", "2c", "1/3", "2/3", 0.25], ["Mn", "2a", 0, 0, 0], ["Br", "6h", 0.8371, 0.6742, 0.25]], "relaxed_in": "LAK", "starting_structure": "a measured one from the Crystallography Open Database"}, "values": {"bulk_modulus_in_GPa": 19, "shear_modulus_in_GPa": 7, "Young's_modulus_in_GPa": 18}, "notes_on_the_results": {"notes": ["Elastic constants in GPa (atoms relaxed under strains of about 1%, x along a and y in the plane of a and b): C₁₁ = 34.0, C₁₂ = 13.2, C₁₃ = 7.9, C₃₃ = 43.6, C₄₄ = 2.6.", "A polycrystal, by Hill's mean: bulk modulus 18.8 GPa, shear modulus 6.7 GPa, Young's modulus 18.1 GPa, Poisson's ratio 0.34. The crystal is so anisotropic that the mean is only a rough guide, since Reuss's and Voigt's bounds put the shear modulus between 4.9 and 8.6 GPa."]}, "run_times": {"this_calculation": ["The learned potential PET-OMat, finite-difference Hessian to precondition DFT's relaxation, 5 runs (10 atoms): 8 to 9 s each on 4 vCPUs (Intel Xeon), summing to 42 s.", "VASP, LAK relaxation in a fixed cell for the elastic constants, 5 runs (10 atoms, 80 k-points, spin-polarised, 3 steps): 6.1 to 14 min each on 16 vCPUs, summing to 52 min.", "Together these used 14 vCPU-hours."]}}